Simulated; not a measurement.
{"formula": "Mg4Ta2O9", "space_group": "P-3c1", "property": "relaxed structure and formation energy", "method": {"name": "r²SCAN", "program": "dft", "known_error": "On oxides and halides in our tests, it missed measured formation enthalpies by 0.07 eV per atom and volumes by 1% on average. Its competing phases and elements may have used one too. Put on one zero, their energies agreed within 0.13 meV per atom in nine of ten, but about one magnetic run in fifty ended in another state."}, "notes": ["A learned potential took the relaxation's first steps, and DFT finished it. No distortion of lower symmetry was looked for, except any that an order of spins or orbitals brings, so the crystal may be unstable against one.", "The values with spin–orbit coupling rest on a further run, with no atom moved. All the others leave it out.", "The hull is built from a list of measured and predicted phases of these elements, in the same method. Most of those were relaxed by a learned potential and then loosely by DFT, which in a few left the potential's cell as it was.", "In our tests the cohesive energies of 22 transition metals missed by 0.4 eV per atom on average, and a compound carries its elements' errors in proportion.", "A label such as Mg1 counts that element's sites, in the structure's order.", "The formation energy is relative to hcp Mg, bcc Ta and O₂ molecules.", "Our list of phases has no other structure of this formula, so none was compared.", "In a wide-gap oxide of Ti, V, Nb, Ta, Mo or W, the gap in r²SCAN is typically 0 to 15% below the measured edge of absorption, by our tests."], "structure": {"cell": {"a": 5.156, "c": 14.03}, "sites": [["Mg", "4d", "1/3", "2/3", 0.0162], ["Mg", "4d", "1/3", "2/3", 0.3094], ["Ta", "4c", 0, 0, 0.1426], ["O", "6f", 0.2885, 0, 0.25], ["O", "12g", 0.0287, 0.3467, 0.9153]], "relaxed_in": "r²SCAN", "before_relaxation": {"source": "a measured one from the Crystallography Open Database", "space_group": "P-3c1", "cell": {"a": 5.165, "c": 14.046}, "sites": [["Mg", "4d", "1/3", "2/3", 0.0164], ["Mg", "4d", "1/3", "2/3", 0.3085], ["Ta", "4c", 0, 0, 0.1426], ["O", "6f", 0.29, 0, 0.25], ["O", "12g", 0.033, 0.351, 0.914]]}}, "values": {"formation_energy_eV_per_atom": -3.098, "energy_above_hull_meV_per_atom": 0, "cohesive_energy_eV_per_atom": 6.32, "band_gap_eV": 4.85, "gap_is_direct": true, "least_direct_gap_eV": 4.85, "density_g_per_cm3": 6.2, "volume_Å3_per_atom": 10.77, "magnetic_order": "none", "formation_energy_with_spin_orbit_eV_per_atom": -3.096, "band_gap_with_spin_orbit_eV": 4.79, "least_direct_gap_with_spin_orbit_eV": 4.79, "dimensions_of_bonding": 3, "is_polar": false, "nearest_neighbours_Å": {"Ta–O": 1.9, "Mg–O": 2.02}, "neighbours": {"Mg1": "6 O (3 at 2.07 and 3 at 2.15 Å) [MgO₆ octahedron, angles 81 to 100°]", "Mg2": "6 O (3 at 2.02 and 3 at 2.19 Å) [MgO₆ octahedron, angles 79 to 104°]", "Ta": "6 O (3 at 1.90 and 3 at 2.12 Å) [TaO₆ octahedron, uneven bonds, angles 75 to 103°]", "O1": "2 Mg at 2.02 Å and 2 Ta at 2.12 Å", "O2": "1 Ta at 1.90 Å and 3 Mg (1 at 2.07, 1 at 2.15 and 1 at 2.19 Å)"}, "shortest_distances_of_other_pairs_Å": {"Mg–Mg": 2.9, "Ta–Ta": 3.01, "Mg–Ta": 3.05}, "lowest_mixture_of_other_formulas": [{"formula": "MgTa2O6", "space_group": "Pbcn", "share_of_atoms": 0.6, "formation_energy_eV_per_atom": -3.141, "structure_is_by_analogy": true}, {"formula": "MgO", "space_group": "Fm-3m", "share_of_atoms": 0.4, "formation_energy_eV_per_atom": -2.973, "structure_is_from": "the Materials Project"}], "energy_above_that_mixture_meV_per_atom": -24}, "measured": ["Measured at an unlisted temperature: a = 5.165 Å and c = 14.046 Å (Halle and Müller-Buschbaum, Zeitschrift für anorganische und allgemeine Chemie, 1988; COD 2002422). The relaxed volume is 0.5% smaller. In the measured cell, the relaxed fractional coordinates put every atom within 0.03 Å of its measured place.", "The measured melting point is 2098 K (quoted by Li et al., RSC Advances, 2015).", "The measured static permittivity is 11.5, by microwave dielectric measurement, on a ceramic (Ogawa et al., Journal of the European Ceramic Society, 2003).", "Measured: volume 10.82 Å³/atom (diffraction)."], "notes_on_the_results": {"notes": ["Through its 6 O, Mg1 shares a face with 1 Mg, edges with 3 Mg, and corners with 3 Mg (Mg–O–Mg 129°) and 6 Ta. Through its 6 O, Mg2 shares a face with 1 Mg, edges with 3 Ta, and corners with 6 Mg (Mg–O–Mg 115 to 129°) and 3 Ta. Through its 6 O, Ta shares a face with 1 Ta, edges with 3 Mg, and corners with 9 Mg.", "The MgTa₂O₆ in the mixture lies 6 meV per atom below a measured form, which is in space group P4_2/mnm (COD 2002433).", "The relaxed crystal is itself among the listed phases, one from the Materials Project, and the Materials Project or the COD lists a sample in its space group.", "No moments survive from a start with parallel spins.", "The band gap is direct, at Γ. The valence bands are as high at K, to within 0.01 eV."]}, "run_times": {"relaxation_and_ground_state": ["r²SCAN single point, 3 runs (30 atoms): from 5 s (36 k-points) to 24 s (144 k-points) on 4 vCPUs, summing to 41 s.", "r²SCAN relaxation (30 atoms, 36 k-points, 6 steps): 12 s on 4 vCPUs (Intel Xeon 6975P-C).", "r²SCAN single point with band energies, 2 runs (30 atoms, 36 k-points): 12 s (bands at 16 k-points) and 28 s (bands at 49 k-points) on 4 vCPUs (AMD EPYC).", "r²SCAN+SOC single point with band energies (30 atoms, 36 k-points, bands at 9 k-points): 15 s on 16 vCPUs (AMD EPYC).", "Together these used 10 vCPU-minutes."]}}